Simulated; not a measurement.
{"formula": "La2Ti3O9", "space_group": "C2/m", "property": "refractive index and optical absorption", "method": {"name": "r²SCAN by independent particles, moved to HSE06's gap, without excitons, local fields, phonons or spin–orbit coupling", "program": "dft", "known_error": "In our tests on 54 crystals with direct gaps over 1.2 eV, it missed the refractive index measured below the gap by 3% on average, while Abbe numbers were about a quarter too high, and absorption near the edge was often only half the measured."}, "notes": ["r²SCAN misplaces the f levels of La, so the transitions from or to them are unreliable.", "The onsets share the error of HSE06's gap. In our tests on 25 oxides of early transition metals to which it gave 2 to 4 eV, HSE06 missed the measured gap, mostly an edge of absorption, by 0.4 eV on average, and was usually too wide.", "The remaining notes are on the crystal's structure and ground state.", "The gap in r²SCAN is typically 20 to 30% too narrow, by our tests."], "values": {"refractive_index_at_long_wavelengths": 2.27, "electronic_permittivity": 5.14, "refractive_index_at_589_nm": 2.35, "birefringence_at_long_wavelengths": 0.006, "birefringence_at_589_nm": 0.008, "abbe_number": 21, "onset_of_direct_absorption_at_1_per_μm_eV": 3.75, "onset_above_band_gap_eV": 0.19, "onset_of_direct_absorption_at_10_per_μm_eV": 4.43, "direct_absorption_at_589_nm_per_μm": 0, "efficiency_of_an_ideal_solar_cell_0.5_μm_thick_by_direct_absorption_percent": 0.4}, "structure": {"cell": {"a": 16.408, "b": 5.463, "c": 9.528, "beta": 125}, "sites": [["La", "2a", 0, 0, 0], ["La", "2d", 0, 0.5, 0.5], ["La", "4i", 0.1683, 0, 0.5017], ["Ti", "4i", 0.0907, 0, 0.76], ["Ti", "4i", 0.2477, 0, 0.2323], ["Ti", "4i", 0.4182, 0, 0.7553], ["O", "2b", 0, 0.5, 0], ["O", "2c", 0, 0, 0.5], ["O", "4i", 0.1543, 0, 0.9972], ["O", "4i", 0.3293, 0, 0.5001], ["O", "8j", 0.0083, 0.242, 0.2669], ["O", "8j", 0.1591, 0.2511, 0.7263], ["O", "8j", 0.1665, 0.2397, 0.2588]], "relaxed_in": "r²SCAN", "starting_structure": "a calculated one from the Materials Project"}, "ground_state": {"method": "r²SCAN", "program": "dft", "energy_above_hull_meV_per_atom": 31, "magnetic_order": "none"}, "notes_on_the_results": {"notes": ["Every transition is moved up by 1.10 eV, which makes the least direct gap 3.68 eV, as in HSE06. The band gap in HSE06 is 3.56 eV, and without phonons nothing is absorbed between the two.", "The transition across r²SCAN's least direct gap, at Γ, is weak: its Kane energy 2|p|²/m is 0.30 eV, as a mean over polarisations. The first transition at that point whose mean Kane energy is 1 eV or more lies 0.84 eV higher.", "Some polarisation reaches 1 per μm at 3.69 eV, and at 4.09 eV all of them do, a spread of 0.40 eV. The first polarisation lies along b and the last nearly perpendicular to the ab plane, 90° apart.", "Up to 11 eV, the mean ε₂, smoothed, has peaks of 8.2 at 5.8 eV and 5.6 at 9.6 eV."]}, "run_times": {"this_property": ["HSE06 single point with band energies (28 atoms, 36 k-points, bands at 3 k-points): 46 s on 16 vCPUs (AMD EPYC).", "r²SCAN single point with independent-particle optics, 2 runs (28 atoms, 45 k-points): 35 s (1 k-point for the optics, 121 empty bands) and 17 min (156 empty bands) on 4 vCPUs (AMD EPYC).", "Together these used 81 vCPU-minutes."]}}